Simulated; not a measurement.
{"formula": "Ca6Sn2O", "space_group": "Fm-3m", "property": "spin–orbit splittings at the band edges", "method": {"name": "r²SCAN with spin–orbit coupling", "program": "dft", "known_error": "In our tests on 11 semiconductors with no atom heavier than tellurium, r²SCAN's split-off energies were typically 5% under the measured ones (in Carrier and Wei, arXiv:cond-mat/0403409), while its gaps are usually too narrow, and its spin splittings have had only one test against measurement (Sakano et al., arXiv:1205.3005)."}, "notes": ["The bands, and so the gap, were made self-consistent with spin–orbit coupling, with no atom moved.", "The crystal has an inversion, which with time reversal keeps every level twofold, so no band's spins are split.", "Coordinates of k are in the reciprocal axes of the conventional cell."], "caution": "The crystal's structure or ground state is in some doubt; see the notes after the results.", "structure": {"cell": {"a": 9.831}, "sites": [["Ca", "24e", 0.2442, 0, 0], ["Sn", "8c", 0.25, 0.25, 0.25], ["O", "4a", 0, 0, 0]], "relaxed_in": "r²SCAN", "starting_structure": "a calculated one from the Alexandria database"}, "values": {"r²SCAN_gap_without_the_coupling_eV": 0.44, "r²SCAN_gap_with_the_coupling_eV": 0.43, "valence_top_at": "near k = (0.16, 0.16, 0.16)", "conduction_bottom_at": "Γ", "valence_spin_splitting_meV": 0, "valence_spin_splitting_coefficient_α_eV_Å": 0, "conduction_spin_splitting_meV": 0, "conduction_spin_splitting_coefficient_α_eV_Å": 0}, "ground_state": {"method": "r²SCAN", "program": "dft", "energy_above_hull_meV_per_atom": 30, "magnetic_order": "none"}, "notes_on_the_results": {"notes": ["Without the coupling, neither edge is a threefold level that lies clear of the other bands, so no split-off energy is given.", "The remaining notes are on the crystal's structure and ground state.", "In r²SCAN, a gap as narrow as this crystal's is often half the real one, or less."]}, "run_times": {"this_property": ["r²SCAN+SOC single point with band energies (9 atoms, 4×4×4 k-mesh, with a search for the band edges over many further k-points): 35 s on 16 vCPUs (AMD EPYC)."]}}